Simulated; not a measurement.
{"formula": "La2Zn2O5", "space_group": "Pnma", "property": "point defect", "of": {"defect": "Li on Zn's site", "site": ["Zn", "4a", 0, 0, 0]}, "method": {"name": "HSE06 supercell at one k-point, with the atoms held where r²SCAN left them after a search in PBEsol, and corrected for its size", "program": "VASP 6.6.1, with our DFT code for the band gap and the permittivities, and pydefect 0.10.1 for the correction"}, "notes": ["Only the nearest neighbours are listed, so longer bonds may be left out.", "The remaining notes are on the crystal's structure and ground state.", "The gap of an oxide of Zn, Cd, In or tetravalent Sn in r²SCAN is often half the real one."], "caution": "Some of these results are doubtful; see the notes after them.", "values": {"host_band_gap_eV": 3.4, "stable_charges": [0, -1], "further_charges_may_be_stable": true, "transition_levels": [{"charges": "0/-1", "above_valence_band_eV": null, "below_conduction_band_eV": null}]}, "structure": {"cell": {"a": 5.545, "b": 15.868, "c": 5.682}, "sites": [["La", "8d", 0.0288, 0.1133, 0.4882], ["Zn", "4a", 0, 0, 0], ["Zn", "4c", 0.0439, 0.25, 0.9487], ["O", "4c", 0.399, 0.25, 0.8775], ["O", "8d", 0.0353, 0.6415, 0.9189], ["O", "8d", 0.2143, 0.5174, 0.2878]], "relaxed_in": "r²SCAN", "starting_structure": "a calculated one from the Alexandria database"}, "ground_state": {"method": "r²SCAN", "program": "our DFT code", "energy_above_hull_meV_per_atom": 52, "magnetic_order": "none"}, "notes_on_the_results": {"notes": ["Charges from +1 to −1 were calculated, in a supercell of 144 atoms whose images lie 11.4 Å apart. There, at one mean-value k-point, away from Γ, VASP relaxed ten defect structures with PBEsol, and then, with r²SCAN, the best at each charge that the defect held. A relaxation stops, often at its first step in the second functional, once it is predicted to gain under 4 meV more in the first or 8 meV in the second, and that gain is counted. One that runs out of steps may have up to 50 meV left. The size correction (after Kumagai and Oba) uses a static permittivity of 23 to 27 by axis. Of two sites it is on the one that is lowest at a charge of −1, by 0.13 eV in PBEsol. Its other charges were started only there, and on another site its levels may differ.", "VASP then ran HSE06 on three of the defect's structures and on the perfect cell, with the atoms held. Those are the states that were stable in r²SCAN or might become so, and the hybrid hasn't tested any other charge. The valence-band top is the perfect cell's highest level, moved by r²SCAN's step from its k-point to the true top, and the gap of 3.4 eV is HSE06's by our DFT code.", "As the Fermi level rises through the gap, the defect's charge goes from 0 to −1. (0/−1) isn't settled: at a charge of 0, not every starting structure settled in the search for a distortion that traps its hole. It isn't known whether the defect can turn positive.", "Counting from the valence-band top, the study from r²SCAN's energies, in the same gap, has (0/−1) not settled.", "At a charge of −1, it has 6 O at 2.01 to 2.31 Å, where Zn had 6 O at 2.01 to 2.30 Å.", "At a charge of +1, HSE06 leaves a force of 1.0 eV/Å, net of any in the perfect cell, on an atom of a localised state that misses being stable by 0.28 eV, so that state might gain up to some tenths of an eV by relaxing.", "These further numbers aren't settled. By HSE06's own states, at +1, 0 and −1, (0/−1) lies 0.04 eV inside the valence band. The energy of so spread a hole depends on the cell. At its one k-point, the perfect crystal's highest filled level lies 0.22 eV below the valence-band top, and the hole gains up to 0.07 eV by exchange with itself.", "HSE06 often makes so wide a gap too narrow, by a few tenths of an eV or, in the widest, by over 2 eV, so levels may lie further from one edge or both than is given, and one just inside the true gap may be missed."], "on_the_method": {"known_error": "Only two deep acceptors' levels were checked, which were 0.06 and 0.13 eV deeper than measured."}}, "run_times": {"this_property": ["Our DFT code, r²SCAN single point (36 atoms, 18 k-points): 64 s on 4 vCPUs (AMD EPYC 7R43).", "Our DFT code, HSE06 single point (36 atoms, 18 k-points): 6.5 min on 16 vCPUs (AMD EPYC).", "Our DFT code, r²SCAN single point with band energies (36 atoms, 36 k-points, bands at 4 k-points): 33 s on 4 vCPUs (Intel Xeon 6975P-C).", "Our DFT code, r²SCAN DFPT Γ-point phonons, permittivity and Born charges with their ground state (36 atoms, 32 k-points, further k-points of its own for the field's response): 10 s on one H100 GPU.", "pydefect, finite-size charge corrections, 17 runs: 2 to 5 s each on 4 vCPUs, summing to 60 s.", "Its runs, timed or not, include those on the perfect crystal, and the semilocal search for the defect's structures."]}}